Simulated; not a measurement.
{"formula": "C11H12ClN", "space_group": "P2_1", "property": "Bader charges", "method": {"name": "r²SCAN+rVV10, with Bader's analysis of the density", "program": "our DFT code", "known_error": "In our tests on over 100 crystals, our DFT code's and VASP's mean charges of an element differed by 0.01 e in the median, and by about 0.3 e at most, in perchlorates, where our DFT code's match a calculation with all the electrons."}, "notes": ["Sites are numbered by element in the order of the structure's list, and are given only where an element's atoms differ by 0.05 e or more.", "A Bader charge is not an oxidation state: in a salt it's usually smaller, and in an alloy it also counts how the atoms share the space.", "Our own script averages the atoms' charges, and gives any maximum of the density on a bond between two like atoms of a non-metal or metalloid to those atoms.", "The remaining notes are on the crystal's structure and ground state.", "In a crystal of molecules, the gap in r²SCAN+rVV10 was typically 35 to 45% narrower than by G₀W₀ in our tests."], "structure": {"cell": {"a": 5.212, "b": 9.293, "c": 9.864, "beta": 98.89}, "sites": [["C", "2a", -0.0034, 0, 0.0713], ["C", "2a", 0.0578, 0.9972, 0.2113], ["C", "2a", 0.0846, 0.9229, 0.8443], ["C", "2a", 0.1449, 0.9206, 0.9889], ["C", "2a", 0.2332, 0.8483, 0.7648], ["C", "2a", 0.266, 0.9119, 0.2751], ["C", "2a", 0.3609, 0.8374, 0.0528], ["C", "2a", 0.3675, 0.237, 0.7365], ["C", "2a", 0.4157, 0.8326, 0.1991], ["C", "2a", 0.4488, 0.7681, 0.8271], ["C", "2a", 0.4892, 0.2625, 0.0324], ["H", "2a", 0.0565, 0.5576, 0.7254], ["H", "2a", 0.0802, 0.4857, 0.2038], ["H", "2a", 0.1667, 0.563, 0.978], ["H", "2a", 0.1398, 0.1927, 0.551], ["H", "2a", 0.1848, 0.8511, 0.6538], ["H", "2a", 0.188, 0.2603, 0.7763], ["H", "2a", 0.2791, 0.3569, 0.5535], ["H", "2a", 0.3045, 0.9105, 0.3863], ["H", "2a", 0.3226, 0.1996, 0.9877], ["H", "2a", 0.4143, 0.1239, 0.7584], ["H", "2a", 0.4341, 0.2092, 0.2358], ["H", "2a", 0.46, 0.2055, 0.5419], ["N", "2a", 0.3086, 0.2506, 0.5849], ["Cl", "2a", 0.2136, 0.5741, 0.4787]], "relaxed_in": "r²SCAN+rVV10", "starting_structure": "a measured one from the Crystallography Open Database"}, "values": {"mean_charges_e": {"C": -0.01, "H": 0.17, "N": -1.16, "Cl": -0.76}, "charges_of_unlike_sites_e": {"C1": -0.05, "C2": -0.05, "C3": -0.05, "C4": -0.02, "C5": -0.05, "C6": -0.05, "C7": -0.02, "C8": 0.29, "C9": -0.03, "C10": -0.03, "C11": -0.05, "H1": 0.08, "H2": 0.07, "H3": 0.06, "H4": 0.49, "H5": 0.05, "H6": 0.08, "H7": 0.49, "H8": 0.04, "H9": 0.05, "H10": 0.08, "H11": 0.06, "H12": 0.48}, "mean_basin_volumes_Å3": {"C": 10.6, "H": 5.7, "N": 13.6, "Cl": 35.5}}, "ground_state": {"method": "r²SCAN+rVV10", "program": "our DFT code", "energy_above_hull_meV_per_atom": 131, "magnetic_order": "none"}, "run_times": {"this_property": ["Our DFT code, r²SCAN+rVV10 single point with Bader charges (50 atoms, 84 k-points): 27 s on 16 vCPUs (AMD EPYC)."]}}